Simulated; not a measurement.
{"formula": "Y6NbO12", "space_group": "R-3", "property": "altermagnetism and spin splitting", "method": {"name": "r²SCAN", "program": "dft", "known_error": "Its classing of a given order agreed with a second analysis for all 137 antiferromagnets in our tests, so it is as sure as the calculated order and structure."}, "notes": ["These values belong to the calculated collinear order, which may well not be the real one, and another order would have others.", "The remaining notes are on the crystal's structure and ground state.", "Where the moments lie on non-metals, the gap in r²SCAN can be far narrower than a hybrid functional's.", "r²SCAN can choose the wrong magnetic order, or give one to a crystal that really has none."], "caution": "The crystal's structure or ground state is in some doubt; see the notes after the results.", "values": {"is_altermagnet": false, "largest_spin_moment_within_a_sphere_μB": 0.41}, "structure": {"cell": {"a": 9.787, "c": 9.3}, "sites": [["Y", "18f", 0.0515, 0.2609, 0.6499], ["Nb", "3a", 0, 0, 0], ["O", "18f", 0.0402, 0.2255, 0.3996], ["O", "18f", 0.0405, 0.1925, 0.8894]], "relaxed_in": "r²SCAN", "starting_structure": "a calculated one from the Alexandria database"}, "ground_state": {"method": "r²SCAN", "program": "dft", "energy_above_hull_meV_per_atom": 25, "magnetic_order": "antiferromagnetic"}, "notes_on_the_results": {"notes": ["In the calculated order, spins are parallel out to 4.49 Å, and opposed in all of the O1–O1 pairs at 5.64 Å and in none at 6.10 Å. An element's sites are numbered as they come in the structure. The real crystal's pattern can be another.", "It isn't an altermagnet, since a translation takes one spin's atoms to the other's, which makes the two spins' bands the same at every k-point. None of the orders that were searched is one.", "The remaining notes are on the crystal's structure and ground state.", "In its magnetic order, a distortion strains the crystal by up to 2.1% and shifts atoms by up to 0.09 Å, which is averaged out in the structure that is given."]}}